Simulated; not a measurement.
{"formula": "Pb2(IO3)(PO4)", "space_group": "P2_1/c", "property": "refractive index and optical absorption", "method": {"name": "r²SCAN by independent particles, moved to HSE06's gap, without excitons, local fields, phonons or spin–orbit coupling", "program": "dft", "known_error": "In our tests on 54 crystals with direct gaps over 1.2 eV, it missed the refractive index measured below the gap by 3% on average, while Abbe numbers were about a quarter too high, and absorption near the edge was often only half the measured."}, "notes": ["If p, d or f levels of Pb and I form a band edge, spin–orbit coupling mixes them, which can brighten a weak or forbidden transition, though not one that parity forbids, and can shrink the spread between polarisations.", "The onsets share the error of HSE06's gap. In our tests on ten halides of Tl or Pb, HSE06 without spin–orbit coupling missed the measured gap by 0.3 eV on average, either way.", "In our tests on five halides of Tl or Pb, HSE06's gap with the coupling was 0.4 to 1.0 eV narrower than the measured one.", "Coordinates of k are in the reciprocal axes of the conventional cell.", "The remaining notes are on the crystal's structure and ground state.", "The gap in r²SCAN is typically 20 to 30% too narrow, by our tests.", "With spin–orbit coupling a gap in r²SCAN is usually too narrow, so it needn't be nearer the real one than the gap without."], "caution": "Some of these results are doubtful; see the notes after them.", "values": {"refractive_index_at_long_wavelengths": 2.04, "electronic_permittivity": 4.14, "refractive_index_at_589_nm": 2.09, "refractive_index_at_589_nm_by_polarisation": {"along b": 2.05, "at 42° from c": 2.08, "at 25° from a": 2.13}, "birefringence_at_long_wavelengths": 0.068, "birefringence_at_589_nm": 0.074, "abbe_number": 29, "onset_of_direct_absorption_at_1_per_μm_eV": 4.76, "onset_above_band_gap_eV": 0.19, "onset_of_direct_absorption_at_10_per_μm_eV": 5.07, "direct_absorption_at_589_nm_per_μm": 0, "efficiency_of_an_ideal_solar_cell_0.5_μm_thick_by_direct_absorption_percent": 0.0}, "structure": {"cell": {"a": 7.348, "b": 6.86, "c": 13.782, "beta": 107.08}, "sites": [["Pb", "4e", 0.1201, 0.1611, 0.2088], ["Pb", "4e", 0.2684, 0.6334, 0.0479], ["P", "4e", 0.2142, 0.1558, 0.9963], ["I", "4e", 0.3686, 0.6281, 0.32], ["O", "4e", 0.0755, 0.1978, 0.5248], ["O", "4e", 0.1368, 0.0846, 0.8863], ["O", "4e", 0.1793, 0.5485, 0.2058], ["O", "4e", 0.2217, 0.6731, 0.8463], ["O", "4e", 0.2418, 0.513, 0.5736], ["O", "4e", 0.4075, 0.2406, 0.5126], ["O", "4e", 0.4928, 0.2604, 0.2486]], "relaxed_in": "r²SCAN", "starting_structure": "a measured one from the Crystallography Open Database"}, "ground_state": {"method": "r²SCAN", "program": "dft", "energy_above_hull_meV_per_atom": 0, "magnetic_order": "none"}, "notes_on_the_results": {"notes": ["Every transition is moved up by 0.87 eV, which makes the least direct gap 4.59 eV, as in HSE06. That is also its band gap, to within 0.02 eV.", "The transition across r²SCAN's least direct gap, at a point near k = (0.45, 0, −0.37), is weak: its Kane energy 2|p|²/m is 0.03 eV, as a mean over polarisations. Several states lie at each end, and the Kane energy is summed over those at one end. The first transition at that point whose mean Kane energy is 1 eV or more lies 0.53 eV higher.", "Some polarisation reaches 1 per μm at 4.70 eV, and at 4.94 eV all of them do, a spread of 0.24 eV. The first polarisation lies at 39° from c and the last at 18° from a, 86° apart.", "Up to 12 eV, the mean ε₂, smoothed by 0.1 eV, has a peak of 6.5 at 7.8 eV.", "Spin–orbit coupling, which is left out, narrows the least direct gap by 0.20 eV, and may move the onsets by as much.", "The remaining notes are on the crystal's structure and ground state.", "The ground state's band edges weren't searched for again with spin–orbit coupling, so its gap with that may be too wide."]}, "run_times": {"this_property": ["HSE06 single point with band energies (44 atoms, 12 k-points, bands at 7 k-points): 36 s on 32 vCPUs (AMD EPYC).", "r²SCAN single point with independent-particle optics (44 atoms, 32 k-points, 16-point k-mesh for the optics, 322 bands, k·p interpolation between the k-points): 65 s on 16 vCPUs (AMD EPYC).", "r²SCAN single point with independent-particle optics (44 atoms, 32 k-points, 1 k-point for the optics, 78 empty bands): 28 s on 16 vCPUs (AMD EPYC).", "Together these used 44 vCPU-minutes."]}}